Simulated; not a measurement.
{"formula": "VIr5Ga4", "space_group": "P4/mmm", "property": "Bader charges", "method": {"name": "r²SCAN, with Bader's analysis of the density", "program": "our DFT code", "known_error": "In our tests on over 100 crystals, our DFT code's and VASP's mean charges of an element differed by 0.01 e in the median, and by about 0.3 e at most, in perchlorates, where our DFT code's match a calculation with all the electrons."}, "notes": ["Sites are numbered by element in the order of the structure's list, and are given only where an element's atoms differ by 0.05 e or more.", "A Bader charge is not an oxidation state: in a salt it's usually smaller, and in an alloy it also counts how the atoms share the space.", "Our own script averages the atoms' charges, and gives any maximum of the density on a bond between two like atoms of a non-metal or metalloid to those atoms.", "Electrons between the atoms, as in an electride, count as an atom's unless the density has a maximum there.", "The values leave out spin–orbit coupling.", "The remaining notes are on the crystal's structure and ground state.", "A non-collinear magnetic order, of which none was calculated, may be lower.", "r²SCAN can give a metal moments that are too large, or that the real one lacks, and can choose the wrong order."], "caution": "The crystal's structure or ground state is in some doubt; see the notes after the results.", "structure": {"cell": {"a": 2.898, "c": 16.497}, "sites": [["V", "1a", 0, 0, 0], ["Ir", "1d", 0.5, 0.5, 0.5], ["Ir", "2h", 0.5, 0.5, 0.1045], ["Ir", "2h", 0.5, 0.5, 0.3027], ["Ga", "2g", 0, 0, 0.2039], ["Ga", "2g", 0, 0, 0.4014]], "relaxed_in": "r²SCAN", "starting_structure": "a calculated one from the Alexandria database"}, "values": {"mean_charges_e": {"V": 1.3, "Ir": -0.95, "Ga": 0.87}, "charges_of_unlike_sites_e": {"Ir1": -0.89, "Ir2": -1.05, "Ir3": -0.89}, "mean_basin_volumes_Å3": {"V": 9.3, "Ir": 18.1, "Ga": 9.7}}, "ground_state": {"method": "r²SCAN", "program": "our DFT code", "energy_above_hull_meV_per_atom": 68, "magnetic_order": "antiferromagnetic"}, "notes_on_the_results": {"notes": ["The remaining notes are on the crystal's structure and ground state.", "In its magnetic order, a distortion shifts atoms by up to 0.04 Å, which is averaged out in the structure that is given."]}, "run_times": {"this_property": ["Our DFT code, r²SCAN single point with Bader charges (40 atoms, 200 k-points, spin-polarised): 7.7 min on 16 vCPUs (Intel Xeon)."]}}